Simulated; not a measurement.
{"property": "capture of carriers at a defect's level", "host": "monoclinic HfO₂", "formula": "HfO2", "space_group": "P2_1/c", "defect": "In on a site of Hf next to In on a site of Hf", "symbol": "In_Hf–In_Hf", "level": "(-1/-2)", "method": "Every value is calculated by DFT, and not measured, in our plane-wave PAW DFT code. Each is under its method's name: the screened hybrid HSE06; DD-r²SCAN, which is r²SCAN with a share of 1/ε∞ = 0.22 of unscreened exact exchange; the middle-range hybrid HISS; or plain r²SCAN, whose gap is too narrow. The cell has 144 sites, on r²SCAN's lattice, with one mean-value k-point and smooth cutoffs centred on 510 eV (HSE06 and HISS) and 540 eV (DD-r²SCAN and r²SCAN). Each charge's start came from a search of many sites, shapes and spins in r²SCAN and HSE06, on an earlier build. HSE06 relaxed those starts. To find two states that a downhill path joins, one charge's structure is then given the other charge and relaxed. Each method relaxed both states at those spins, and followed each along the line through the minima, with closed shells kept unpolarised. Lower electronic states were searched for at both minima's structures, and not at the other points. The points take a looser SCF tolerance than the default, which moved a test's energy by under 0.2 meV. Where the carrier leaves its orbital on the defect, the difference of the two curves is extended as a straight line. Levels have Kumagai and Oba's correction (Phys. Rev. B 89, 195205), and count from that method's own band edges. The ions beyond the cell are added, as a second vibration that a point charge displaces, to the relaxation energies, Huang–Rhys factors, light, barriers and cross-sections. Cross-sections follow Alkauskas, Yan and Van de Walle (Phys. Rev. B 90, 075202), on each method's anharmonic curves. All take HSE06's electron–phonon coupling with the bands within 26 meV of the edge, uncorrected for the cell's charge, and a point charge's Sommerfeld factor at HSE06's harmonic mean mass. That analysis is by our own code. There is no spin–orbit coupling, dispersion term, vibrational entropy or narrowing of the gap by vibrations.", "lab_check": {"result": "This kind missed most of the marks that were set before it was compared with measurements. Only its levels passed. The figures are HSE06's, mostly for Si, Ge and GaN, and no gate oxide or silicon nitride was checked.", "levels": "Passed in HSE06 and DD-r²SCAN, and missed in the other two. 55 of 57 were found, and missed by 0.13 eV on average (10% of the gap), and by up to 0.67. DD-r²SCAN's missed by 0.13, HISS's by 0.18 and r²SCAN's by 0.28. Differences within a host missed by 0.14 eV, which is 90% of their mean size, though those over 0.2 eV had the right sign in 93% of pairs. The only three in oxides (Ga₂O₃ and ZnO) were all about 0.4 eV too shallow (34 to 71% of their depth). HSE06's gaps of GaN and AlN are 8% too narrow, and the other hybrids' 5 to 16% too wide. Oxides' gaps may be further off.", "relaxation_energies": "Missed. 20 were too large by 0.17 eV on average (53% of the measured mean), as an offset and not a factor, and the other hybrids' were larger still. In GaN about 0.07 eV of that comes from how the measured ones are defined. Changes within a host were good to 28%, and those over 0.1 eV had the right sign in 96% of pairs. Ten phonon energies were 37% too low, largely as they leave out the ions beyond the cell.", "light": "Missed. All 16 energies were too low, by 0.45 eV on average (17%; DD-r²SCAN's missed by 12% and HISS's by 11%) and by up to 1.3 in ZnO, though changes over 0.2 eV within a host all had the right sign. Ten widths in GaN were within 11% on average, but their order was unreliable.", "cross_sections": "Missed badly. 30 of 44 got a value. The 16 that release under three times their relaxation energy were off by a median factor of 10, and by up to 10⁵. The other 14 were off by a median factor of about 6,000, and by up to 10¹⁰ or more, nearly all too low, as were all 7 at attractive centres.", "barriers": "Missed. The cross-sections' own had a value for only 11, which missed by 0.02 eV on average, or as much as their size. Of the 16 classical barriers on the curves, 8 were under 0.1 eV, and the rest were 0.12 to 2.3 eV. So a high barrier or a small cross-section here doesn't show that the real capture is slow."}, "known_error": "A random sample, of 69 levels of 25 defects, was repeated in HSE06 in a cell about twice as large, at one k-point. In gaps over 2 eV the levels moved by 0.3% of the gap on average, the relaxation energies by 1.5% of their mean and the barriers by 5% of theirs. In narrower gaps those were 1.3%, 7% and 27%, the last mostly in a few cases. Cross-sections typically moved under twofold, but at worst by over 10⁵ (in Ge). By the later, fuller set of those repeats, about one in nine distances between the minima, and one in seven Huang–Rhys factors, moved by 10% or more. Searching 26 crossings in all coordinates changed their barriers by about 20% of their mean, and lowered 5 by over 0.1 eV. In a small cell, VASP's HSE06 repeated 172 sums of the two relaxation energies to 0.3% of their mean in the wider gaps, and to 0.5% in the narrower. In one more it ended in another electronic state, and was 55% higher. A barrier that rests on an extended curve is rough. Searching 61 defects again, with three times the random moves, found a lower state at 7 of their 183 stable charges (4%).", "definitions": "Q is the mass-weighted distance along the straight line from the higher charge's minimum (x = 0) to the lower's (x = 1). A charge's relaxation energy is its energy at the other's structure above its own minimum. Its phonon energy is from the cell's curvature along Q about that minimum, and its Huang–Rhys factor counts the phonons in its relaxation. A barrier on the curves is the least classical energy at which the two states meet, with the carrier at its band's edge. Tunnelling or a crossing off the line can make a real activation energy far lower, and a repulsive centre's field adds to it. Marcus's is (released − λ)²/4λ, for the mean relaxation energy λ, where the two are within twofold. A capture is inverted if it releases more than the final charge's relaxation energy. Light's energies are vertical ones, between the level and that band's edge. They're given where they lie in the gap and both charges keep the carrier on the defect, and don't show that it glows. A width is at half height, for a Gaussian. It takes one vibration along the line for all those in the cell, and so is narrower than they would give wherever soft and stiff ones both take part. A cross-section is for direct capture by many phonons alone, into one final structure, and is the coefficient over √(3kT/m), with the density-of-states mass. It leaves out capture through excited or hydrogen-like states, other vibrations, Auger capture and light, so a real one can be far larger. The carrier is taken to be in its band, though many oxides trap holes by themselves. A host's atom between the sites, with an empty site beside it, has sometimes just swung aside by about 1 Å, with its bonds whole. A small v is a vacancy.", "notes_with_values_in_HSE06_unless_they_name_another_method": ["In this host HSE06 traps a hole with no defect, about 0.11 eV from its band's edge. So a defect binds one only by as much as its level is deeper than that.", "Some of these results are doubtful; see the notes after them."], "band_gap_eV": {"HSE06": 5.72, "DD-r²SCAN": 6.58, "HISS": 6.58, "r²SCAN": 4.59}, "level_above_valence_band_eV": {"HSE06": 0.75, "DD-r²SCAN": 1.23, "HISS": 1.28, "r²SCAN": 0.26}, "distance_between_the_minima_u½Å": {"HSE06": 3.34, "DD-r²SCAN": 3.56, "HISS": 3.69, "r²SCAN": 0.73}, "longest_move_of_an_atom_Å": {"HSE06": 0.16, "DD-r²SCAN": 0.17, "HISS": 0.18, "r²SCAN": 0.03}, "part_of_each_relaxation_energy_from_ions_beyond_the_cell_eV": 0.28, "states": [{"charge": -1, "net_spin_μB": 1, "structure_in_HSE06": "One In lies on a 7-fold site of Hf, with 7 O at 2.10 to 2.43 Å. One In lies on a 7-fold site of Hf, with 7 O at 2.10 to 2.36 Å. Those two atoms are 3.92 Å apart.", "relaxation_is_a_rough_one_from_an_extended_curve_in": "HSE06, DD-r²SCAN, HISS and r²SCAN", "relaxation_energy_eV": {"HSE06": 1.0, "DD-r²SCAN": 1.06, "HISS": 1.33, "r²SCAN": 0.32}, "phonon_energy_meV": {"HSE06": 24, "DD-r²SCAN": 25, "HISS": 26, "r²SCAN": 24}, "Huang_Rhys_factor": {"HSE06": 33.0, "DD-r²SCAN": 34.0, "HISS": 44.0, "r²SCAN": 4.9}}, {"charge": -2, "net_spin_μB": 0, "structure_in_HSE06": "One In lies on a 7-fold site of Hf, with 7 O at 2.09 to 2.42 Å. One In lies on a 7-fold site of Hf, with 7 O at 2.09 to 2.39 Å. Those two atoms are 3.94 Å apart.", "relaxation_energy_eV": {"HSE06": 1.26, "DD-r²SCAN": 1.38, "HISS": 1.48, "r²SCAN": 0.34}, "phonon_energy_meV": {"HSE06": 28, "DD-r²SCAN": 28, "HISS": 28, "r²SCAN": 30}, "Huang_Rhys_factor": {"HSE06": 38.0, "DD-r²SCAN": 43.0, "HISS": 46.0, "r²SCAN": 5.4}}], "electron_capture": {"reaction": "In_Hf–In_Hf(-1) + e⁻ → In_Hf–In_Hf(-2)", "centre": "repulsive", "energy_released_eV": {"HSE06": 4.97, "DD-r²SCAN": 5.35, "HISS": 5.3, "r²SCAN": 4.33}, "barrier_rests_on_an_extended_curve_in": "r²SCAN", "barrier_on_the_curves_eV": {"HSE06": "over 2.5", "DD-r²SCAN": "over 2.5", "HISS": "over 2.5", "r²SCAN": "over 2.5"}, "Marcus's_barrier_eV": {"HSE06": "over 2.5", "DD-r²SCAN": "over 2.5", "HISS": "over 2.5", "r²SCAN": "over 2.5"}, "emitted_light_eV": {"HSE06": 3.71, "DD-r²SCAN": 3.97, "HISS": 3.82, "r²SCAN": 3.99}, "its_width_at_0_K_eV": {"HSE06": 0.53, "DD-r²SCAN": 0.54, "HISS": 0.55, "r²SCAN": 0.38}, "doubts_on_the_cross_section": "In HSE06 the capture releases over three times its relaxation energy, where one vibration gives far too little, and other routes usually take over. The coupling along the line is very weak, as it is where symmetry forbids it, so other vibrations, or a band just past the edge, may carry the capture.", "direct_multiphonon_cross_section_at_300_K_cm²": {"HSE06": "under 1e-24", "DD-r²SCAN": "under 1e-24", "HISS": "under 1e-24", "r²SCAN": "under 1e-24"}, "in_HSE06": {"coupling_eV_per_u½Å": 0.0008, "coupling_taken_at": "In_Hf–In_Hf(-1)", "Sommerfeld_factor_at_300_K": 0.009}}, "hole_capture": {"reaction": "In_Hf–In_Hf(-2) + h⁺ → In_Hf–In_Hf(-1)", "centre": "attractive", "energy_released_eV": {"HSE06": 0.75, "DD-r²SCAN": 1.23, "HISS": 1.28, "r²SCAN": 0.26}, "barrier_rests_on_an_extended_curve_in": "HSE06, DD-r²SCAN, HISS and r²SCAN", "barrier_on_the_curves_eV": {"HSE06": 0.02, "DD-r²SCAN": 0.01, "HISS": 0.0, "r²SCAN": 0.0}, "Marcus's_barrier_eV": {"HSE06": 0.03, "DD-r²SCAN": 0.0, "HISS": 0.0, "r²SCAN": 0.0}, "absorbed_light_that_frees_the_carrier_eV": {"HSE06": 2.01, "DD-r²SCAN": 2.61, "HISS": 2.76, "r²SCAN": 0.6}, "doubts_on_the_cross_section": "A value over 1.4e-14 cm² passes what s-wave scattering allows at 300 K, so it only shows that the capture is very fast.", "direct_multiphonon_cross_section_at_300_K_cm²": {"HSE06": 2.3e-12, "DD-r²SCAN": 4.3e-12, "HISS": 4.7e-12, "r²SCAN": 3.5e-13}, "its_range_among_the_hybrids_in_decades": 0.3, "in_HSE06": {"coupling_eV_per_u½Å": 0.058, "coupling_taken_at": "In_Hf–In_Hf(-1)", "Sommerfeld_factor_at_300_K": 30.0, "coefficient_at_300_K_cm³_per_s": 1.5e-05, "cross_section_cm²": {"150 K": 4.7e-12, "450 K": 1.5e-12}, "its_activation_energy_near_300_K_eV": -0.03}}, "agreement_between_methods": {"the_level_lies": {"in the gap's lower half": "HSE06, DD-r²SCAN, HISS and r²SCAN"}, "the_lower_barrier_on_the_curves_is": {"the hole's": "HSE06, DD-r²SCAN, HISS and r²SCAN"}, "the_electron's_capture_is": {"inverted": "HSE06, DD-r²SCAN, HISS and r²SCAN"}, "the_hole's_capture_is": {"not inverted": "HSE06, HISS and r²SCAN", "inverted": "DD-r²SCAN"}, "range_of_λ_among_the_hybrids_as_percent_of_its_mean": 22}, "atoms_in_HSE06": {"orbital_that_takes_the_carrier": "By Löwdin's projections at x = 0.5 and one k-point, which can make like atoms differ, it has 53% on O11 (mostly p), 9% on O4 (mostly p), 9% on O15 (mostly p) and 7% on O3 (mostly p), and 6% on the half of the atoms that is furthest from the defect.", "bonds_and_near_distances_that_change_most_Å_from_-1_to_-2": ["Hf2–O11 2.156 → 2.004", "Hf2–O16 2.142 → 2.273", "Hf1–O11 2.142 → 2.036", "O11–In2 2.313 → 2.212", "Hf1–O13 2.180 → 2.272", "Hf1–O14 2.101 → 2.192"], "columns": "atom | place at x = 0, in Å from the defect's middle | move to x = 1, in Å | moments at x = 0 and 1, in μB | Bader charges likewise", "nearest_atoms": ["In1 | -0.21 1.43 1.32 | 0.00 0.01 0.01 | 0.00 0.00 | 2.05 2.04", "In2 | 0.21 -1.43 -1.32 | 0.01 -0.05 0.04 | 0.01 0.00 | 2.04 2.05", "O1 | 0.94 3.01 0.55 | -0.01 0.03 0.01 | 0.00 0.00 | -1.34 -1.34", "O2 | 2.02 -0.43 -0.96 | -0.01 -0.01 -0.04 | 0.01 0.00 | -1.34 -1.34", "O3 | 1.35 -3.09 -1.97 | 0.01 -0.01 -0.08 | 0.05 0.00 | -1.32 -1.34", "O4 | 1.52 0.25 1.65 | 0.06 0.13 -0.03 | 0.07 0.00 | -1.31 -1.34", "O5 | -0.95 0.04 -0.12 | -0.01 0.01 0.00 | 0.00 0.00 | -1.36 -1.36", "O6 | -0.49 -0.02 -2.77 | 0.01 -0.02 0.01 | 0.00 0.00 | -1.38 -1.39", "O7 | 0.55 2.15 3.26 | -0.01 0.00 0.03 | 0.00 0.00 | -1.35 -1.35", "O8 | -1.84 2.62 2.31 | 0.00 0.00 0.01 | 0.00 0.00 | -1.40 -1.40", "O9 | -1.35 -2.69 -0.26 | -0.07 0.01 -0.03 | 0.00 0.00 | -1.40 -1.40", "O10 | -1.37 -0.13 2.54 | 0.01 0.01 0.01 | 0.00 0.00 | -1.39 -1.39", "O11 | 1.04 -2.24 0.68 | -0.07 0.03 -0.01 | 0.73 0.00 | -0.87 -1.35", "O12 | -0.99 -2.61 -2.98 | 0.00 -0.01 -0.01 | 0.00 0.00 | -1.40 -1.40", "Hf1 | 2.82 -1.05 0.89 | -0.15 -0.05 0.00 | 0.00 0.00 | 2.74 2.75", "Hf2 | -0.32 -3.77 1.34 | 0.09 0.09 -0.03 | 0.01 0.00 | 2.77 2.76", "O13 | 3.86 -0.05 2.52 | -0.02 -0.02 0.01 | 0.00 0.00 | -1.41 -1.41", "O14 | 4.32 0.04 -0.10 | -0.04 -0.03 0.00 | 0.00 0.00 | -1.40 -1.41", "O15 | 0.52 -2.99 3.14 | -0.03 -0.07 0.09 | 0.06 0.00 | -1.34 -1.36", "O16 | -1.33 -5.25 2.52 | 0.00 -0.01 0.00 | 0.00 0.00 | -1.41 -1.41"]}, "curves_in_HSE06": {"columns": "x | Q in u½Å | the cell's energy in eV above its own minimum, of In_Hf–In_Hf(-1) | of In_Hf–In_Hf(-2). Brackets mark a point that the curve leaves out, as one charge's electrons are changing their state there or before it, and a dash one that wasn't obtained.", "points": ["-1.72 | -5.74 | 2.606 | 6.742", "-1.27 | -4.26 | 1.406 | 4.777", "-0.85 | -2.83 | 0.609 | 3.200", "-0.44 | -1.47 | 0.160 | 1.977", "0.00 | 0.00 | 0.000 | 0.973", "0.25 | 0.84 | 0.046 | 0.555", "0.50 | 1.67 | 0.170 | 0.250", "0.75 | 2.51 | (0.322) | 0.064", "1.00 | 3.34 | (0.407) | 0.000", "1.37 | 4.59 | (0.573) | 0.148", "1.75 | 5.84 | (1.019) | 0.612", "2.12 | 7.07 | (1.795) | 1.414", "2.49 | 8.33 | – | 2.616"]}, "host_crystal": {"primitive_cell_Å": ["5.1136 0.0000 -0.0068", "0.0000 5.1816 0.0000", "-0.8647 0.0000 5.2237"], "supercell_matrix": [[-1, 2, -1], [1, 2, 1], [2, -1, -1]], "nearest_image_Å": 12.4, "means_over_directions_in_r²SCAN": {"optical_permittivity": 4.55, "static_permittivity": 17.6, "mean_longitudinal_optical_phonon_meV": 83}, "masses_of_one_band_and_valley_in_HSE06": {"electron": {"density_of_states": 1.6, "harmonic_mean": 1.3}, "hole": {"density_of_states": 3.1, "harmonic_mean": 2.7}}}, "notes_on_the_results": {"notes_with_values_in_HSE06_unless_they_name_another_method": ["This In_Hf–In_Hf(-1) lies 0.18 eV above the lowest that was found at that charge, and so is metastable. The level between the two charges' lowest states is at 0.93 eV from the valence band's edge.", "In_Hf–In_Hf(-1) is never the lowest charge (a negative U), by at least 0.38 eV: 0 and -2 are equal at 1.31 eV from the valence band's edge.", "In the search for starts this pair at -2 lay above its separated parts at every Fermi level, so there it isn't bound, and would last only while they can't move.", "In r²SCAN the carrier's orbital reaches across much of the cell, so its values may depend on the cell's size."]}, "run_times": ["HSE06 relaxation and search for lower electronic states in our DFT code, 4 runs (144 atoms): 29 to 70 s each on one H100.", "HSE06 in our DFT code: both charges' relaxations, the points of both curves, and the searches for lower electronic states (144 atoms): 276 s on one H100.", "HSE06 relaxation of the perfect supercell, and band edges in the primitive cell, in our DFT code (144 atoms): 19 s on one H200.", "HSE06 electron–phonon couplings with the band edges in our DFT code (144 atoms): 193 s on one H100.", "DD-r²SCAN in our DFT code: both charges' relaxations, the points of both curves, and the searches for lower electronic states (144 atoms): 327 s on one H100.", "DD-r²SCAN relaxation of the perfect supercell, and band edges in the primitive cell, in our DFT code (144 atoms): 17 s on one H200.", "HISS in our DFT code: both charges' relaxations, the points of both curves, and the searches for lower electronic states (144 atoms): 363 s on one H100.", "HISS relaxation of the perfect supercell, and band edges in the primitive cell, in our DFT code (144 atoms): 49 s on one H200.", "r²SCAN in our DFT code: both charges' relaxations, the points of both curves, and the searches for lower electronic states (144 atoms): 1,543 s on 32 vCPUs (AMD EPYC 9755).", "r²SCAN relaxation of the perfect supercell, and band edges in the primitive cell, in our DFT code (144 atoms): 20 s on 32 vCPUs (AMD EPYC)."]}